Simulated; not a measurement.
{"formula": "Ti2PdCu3Al2", "space_group": "P-4m2", "property": "Bader charges", "method": {"name": "r²SCAN, with Bader's analysis of the density", "program": "our DFT code", "known_error": "In our tests on over 100 crystals, our DFT code's and VASP's mean charges of an element differed by 0.01 e in the median, and by about 0.3 e at most, in perchlorates, where our DFT code's match a calculation with all the electrons."}, "notes": ["Sites are numbered by element in the order of the structure's list, and are given only where an element's atoms differ by 0.05 e or more.", "A Bader charge is not an oxidation state: in a salt it's usually smaller, and in an alloy it also counts how the atoms share the space.", "Our own script averages the atoms' charges, and gives any maximum of the density on a bond between two like atoms of a non-metal or metalloid to those atoms.", "Electrons between the atoms, as in an electride, count as an atom's unless the density has a maximum there."], "values": {"mean_charges_e": {"Ti": 1.39, "Pd": -1.92, "Cu": -1.17, "Al": 1.32}, "charges_of_unlike_sites_e": {"Cu1": -0.97, "Cu2": -1.36, "Cu3": -1.18}, "mean_basin_volumes_Å3": {"Ti": 10.0, "Pd": 22.1, "Cu": 16.9, "Al": 8.8}}, "structure": {"cell": {"a": 4.268, "c": 6.064}, "sites": [["Ti", "2g", 0, 0.5, 0.2577], ["Pd", "1a", 0, 0, 0], ["Cu", "1b", 0.5, 0.5, 0], ["Cu", "1c", 0.5, 0.5, 0.5], ["Cu", "1d", 0, 0, 0.5], ["Al", "2g", 0, 0.5, 0.7454]], "relaxed_in": "r²SCAN", "starting_structure": "a calculated one from the Open Quantum Materials Database"}, "ground_state": {"method": "r²SCAN", "program": "our DFT code", "energy_above_hull_meV_per_atom": 0, "magnetic_order": "none"}, "run_times": {"this_property": ["Our DFT code, r²SCAN single point with Bader charges (8 atoms, 768 k-points): 24 s on 4 vCPUs (AMD EPYC)."]}}